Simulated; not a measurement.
{"formula": "Li2Mn3GaO8", "space_group": "C2/m", "property": "refractive index and optical absorption", "method": {"name": "r²SCAN+U by independent particles, moved to HSE06's gap, without excitons, local fields, phonons or spin–orbit coupling", "program": "dft", "known_error": "We have no test on magnets, and in our tests on 54 other crystals with direct gaps over 1.2 eV, it missed the refractive index measured below the gap by 3% on average."}, "notes": ["In a magnet one shift for all transitions is crude, and those within an ion's own shell, which colour many such crystals, are missing.", "The onsets share the error of HSE06's gap. In our tests on 44 magnetic insulators of 3d metals, HSE06 missed the measured gap, mostly an edge of absorption, by 0.7 eV on average, and was usually too wide.", "The remaining notes are on the crystal's structure and ground state.", "In our tests on oxides, the gap in r²SCAN with a U missed measured ones by 0.5 eV on average, and was about as often too wide as too narrow.", "r²SCAN+U can choose the wrong magnetic order, or give one to a crystal that really has none."], "caution": "Some of these results are doubtful; see the notes after them.", "structure": {"cell": {"a": 10.114, "b": 5.714, "c": 5.784, "beta": 123.23}, "sites": [["Li", "4i", 0.3869, 0, 0.1331], ["Mn", "2a", 0, 0, 0], ["Mn", "4f", 0.25, 0.25, 0.5], ["Ga", "2c", 0, 0, 0.5], ["O", "4i", 0.2373, 0, 0.7109], ["O", "4i", 0.259, 0, 0.2928], ["O", "8j", 0.0238, 0.2275, 0.2681]], "relaxed_in": "r²SCAN+U (U = 1.7 eV on Mn)", "starting_structure": "a calculated one from the Materials Project"}, "values": {"refractive_index_at_long_wavelengths": 2.17, "electronic_permittivity": 4.69, "refractive_index_at_589_nm": 2.26, "refractive_index_at_589_nm_by_polarisation": {"at 14° from a": 2.17, "at 47° from c": 2.27, "along b": 2.35}, "birefringence_at_long_wavelengths": 0.148, "birefringence_at_589_nm": 0.176, "abbe_number": null, "onset_of_direct_absorption_at_1_per_μm_eV": 2.74, "onset_above_band_gap_eV": 0.44, "onset_of_direct_absorption_at_10_per_μm_eV": 4.33, "direct_absorption_at_589_nm_per_μm": 0, "efficiency_of_an_ideal_solar_cell_0.5_μm_thick_by_direct_absorption_percent": 6.4}, "ground_state": {"method": "r²SCAN+U", "program": "dft", "energy_above_hull_meV_per_atom": 5, "magnetic_order": "antiferromagnetic"}, "notes_on_the_results": {"notes": ["Every transition is moved up by 1.29 eV, which makes the least direct gap 2.63 eV, as in HSE06. The band gap in HSE06 is 2.29 eV, and without phonons nothing is absorbed between the two.", "The transition across r²SCAN+U's least direct gap is forbidden or nearly so: its Kane energy 2|p|²/m is under 0.01 eV. The first transition at that point whose mean Kane energy is 1 eV or more lies 2.98 eV higher.", "Some polarisation reaches 1 per μm at 2.71 eV, but from 3.86 to 4.11 eV none does, and only at 4.29 eV do they all. The first polarisation lies at 54° from c and the last at 6° from c, 61° apart. In between, the strongest absorption falls back to 0.45 per μm, at 4.09 eV.", "Up to 10 eV, the mean ε₂, smoothed by 0.1 eV, has peaks of 0.53 at 3.5 eV and 7.4 at 5.4 eV.", "The mean index rises by 0.0960 from 656 to 486 nm, for an Abbe number of 13.2, which doesn't count, since the crystal absorbs at or near those wavelengths.", "Sunlight (AM1.5G) offers 9.1 mA/cm² above the band gap of 2.29 eV, of which a film 500 nm thick on a mirror, with no reflection at its front, absorbs 3.5 by direct transitions. With only the radiative loss of a perfect absorber with that gap, a film's efficiency would be 6.4%. With so indirect a gap a real film also absorbs with a phonon's help, as silicon does, and could be far more efficient.", "A weaker band lies below the main absorption, and the onset at 1 per μm may be either's."]}, "run_times": {"this_property": ["HSE06 single point with band energies (28 atoms, 24 k-points, bands at 4 k-points, spin-polarised): 45 s on 16 vCPUs (Intel Xeon).", "r²SCAN+U single point with independent-particle optics (28 atoms, 160 k-points, 40-point k-mesh for the optics, 211 bands, k·p interpolation between the k-points, spin-polarised): 49 s on 16 vCPUs (AMD EPYC).", "r²SCAN+U single point with independent-particle optics (28 atoms, 160 k-points, 1 k-point for the optics, 64 empty bands, spin-polarised): 92 s on 16 vCPUs (Intel Xeon).", "Together these used 50 vCPU-minutes."]}}